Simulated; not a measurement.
{"material": "Li2AgAl", "structure_type": "space group F-43m", "space_group": "F-43m (216)", "method": "Plane-wave PAW DFT, on a perfect, fully ordered crystal. r²SCAN, PBEsol and RPBE each relaxed it at 0 K within its space group, and searched its primitive cell for a lower electronic or magnetic state. Each keeps its own lattice. The main method is r²SCAN, whose lattice and moments any further method takes, with no such search. Spin–orbit coupling is left out unless it's named. Each film or square line is a flawless single crystal at 295 K, with the bulk's bands, and with walls that are assumed to scatter every electron diffusely. Grain boundaries, liners, surface states and confinement are left out, so the narrowest widths only show that model's limit. It's solved in the relaxation-time approximation, in which each state takes the transport time of the nearest patch of the Fermi surface in the bulk's full Boltzmann solution for scattering by phonons. A mean is over 192 evenly spread orientations, as for long grains in series.", "lab_check": "This model passed its lab check on elemental metals' films. With diffuse faces the main method differed from 16 measured rises in resistivity of thin single-crystal films, of 6 elemental metals and nearly all from one laboratory, by 39% on average (12 too low), where our limit for passing is 50%, and gave about half of the one magnet's. It differed from 12 less certain values by a factor of 1.5 on average. An earlier study of this model missed a stricter limit on more films. Lines are unchecked. No compound has a firm check.", "conventional_cell_by_method": {"r²SCAN": {"a_A": 6.272}, "PBEsol": {"a_A": 6.2263}, "RPBE": {"a_A": 6.3873}}, "primitive_cell_in_r²SCAN": {"vectors_A": [[0.0, 3.136, 3.136], [3.136, 0.0, 3.136], [3.136, 3.136, 0.0]], "fractional_sites": [["Li", 0.0, 0.0, 0.0], ["Li", 0.25, 0.25, 0.25], ["Ag", 0.5, 0.5, 0.5], ["Al", 0.75, 0.75, 0.75]]}, "largest_difference_from_a_fuller_solution_on_the_Cartesian_axes_at_5_to_20_nm_percent": {"r²SCAN": 0.4, "PBEsol": 0.3, "RPBE": 0.4, "r²SCAN with spin–orbit coupling": 0.3}, "widths_nm": [2, 3, 4, 5, 7, 10, 15, 20, 30, 50], "mean_resistivity_uohm_cm": {"r²SCAN": {"bulk": 6.62, "film": [24.9, 19.5, 16.6, 14.7, 12.6, 10.8, 9.41, 8.68, 7.95, 7.38], "line": [48.9, 35.0, 28.0, 23.8, 18.8, 15.1, 12.2, 10.7, 9.27, 8.14]}, "PBEsol": {"bulk": 6.37, "film": [24.3, 19.0, 16.2, 14.4, 12.2, 10.5, 9.13, 8.42, 7.69, 7.13], "line": [48.1, 34.4, 27.5, 23.3, 18.4, 14.8, 11.9, 10.4, 9.0, 7.88]}, "RPBE": {"bulk": 7.41, "film": [26.5, 20.8, 17.8, 15.9, 13.6, 11.8, 10.3, 9.54, 8.78, 8.19], "line": [51.3, 36.9, 29.6, 25.2, 20.1, 16.2, 13.2, 11.6, 10.1, 8.97]}, "r²SCAN with spin–orbit coupling": {"bulk": 6.67, "film": [25.0, 19.6, 16.6, 14.8, 12.6, 10.9, 9.47, 8.74, 8.0, 7.43], "line": [49.1, 35.2, 28.1, 23.9, 18.9, 15.2, 12.3, 10.8, 9.33, 8.19]}}, "least_and_most_of_the_orientations_tried_in_r²SCAN_uohm_cm": {"film": {"5 nm": [13.1, 15.9], "10 nm": [10.2, 11.3], "20 nm": [8.41, 8.86]}, "line": {"5 nm": [20.1, 25.2], "10 nm": [13.8, 15.7], "20 nm": [10.2, 11.0]}}, "by_top_face_in_r²SCAN_uohm_cm": {"(001), with the current along [110]": {"film": {"5 nm": 15.1, "10 nm": 11.1, "20 nm": 8.84}, "line": {"5 nm": 25.0, "10 nm": 15.5, "20 nm": 10.8}}, "(001), with the current at right angles to [110]": {"film": {"5 nm": 15.1, "10 nm": 11.1, "20 nm": 8.84}, "line": {"5 nm": 25.0, "10 nm": 15.5, "20 nm": 10.8}}, "(110), with the current along [1-10]": {"film": {"5 nm": 13.1, "10 nm": 10.2, "20 nm": 8.41}, "line": {"5 nm": 25.0, "10 nm": 15.5, "20 nm": 10.8}}, "(110), with the current at right angles to [1-10]": {"film": {"5 nm": 13.7, "10 nm": 10.4, "20 nm": 8.58}, "line": {"5 nm": 23.7, "10 nm": 15.2, "20 nm": 10.8}}, "(111), with the current along [10-1]": {"film": {"5 nm": 15.7, "10 nm": 11.2, "20 nm": 8.78}, "line": {"5 nm": 25.2, "10 nm": 15.7, "20 nm": 11.0}}, "(111), with the current at right angles to [10-1]": {"film": {"5 nm": 15.7, "10 nm": 11.2, "20 nm": 8.78}, "line": {"5 nm": 23.4, "10 nm": 14.9, "20 nm": 10.6}}}, "mean_resistivity_of_a_10_nm_line": {"range_across_methods_as_percent_of_their_mean": 9.2, "over_copper's_in_the_same_functional": {"r²SCAN": 1.86, "PBEsol": 1.84, "RPBE": 1.87, "r²SCAN with spin–orbit coupling": 1.87}}, "mean_resistivity_of_a_5_nm_line": {"range_across_methods_as_percent_of_their_mean": 7.8, "over_copper's_in_the_same_functional": {"r²SCAN": 1.64, "PBEsol": 1.62, "RPBE": 1.63, "r²SCAN with spin–orbit coupling": 1.64}}, "run_times": ["r²SCAN relaxation of the crystal, with a search for lower electronic states, in the DFT code (4 atoms): 68 s on 32 vCPUs (Intel Xeon).", "PBEsol relaxation of the crystal, with a search for lower electronic states, in the DFT code (4 atoms): 23 s on 32 vCPUs (Intel Xeon).", "RPBE relaxation of the crystal, with a search for lower electronic states, in the DFT code (4 atoms): 23 s on 32 vCPUs (AMD EPYC 9755).", "r²SCAN phonons and phonon-limited resistivity, in the DFT code (4 atoms): 297 s on 32 vCPUs (AMD EPYC 9755).", "PBEsol phonons and phonon-limited resistivity, in the DFT code (4 atoms): 254 s on 32 vCPUs (AMD EPYC 9755).", "RPBE phonons and phonon-limited resistivity, in the DFT code (4 atoms): 40 s on one H100.", "r²SCAN with spin–orbit coupling phonons and phonon-limited resistivity, in the DFT code (4 atoms): 788 s on 32 vCPUs (AMD EPYC)."]}